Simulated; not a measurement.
{"formula": "Y4PtCu3", "space_group": "Pmm2", "property": "optical response and colour of a metal", "method": {"name": "r²SCAN", "program": "dft", "known_error": "In our tests on 21 metals, its reflectance near 633 nm missed the measured one by 4 percentage points in the median, but by 19 to 28 in copper, TiN and AuAl₂, and in an earlier test by 38 in VN."}, "notes": ["The spectrum is that of independent particles, without local fields or spin–orbit coupling. The free electrons' damping isn't calculated, but taken as 0.1 eV. The transitions between bands are smeared by 0.1 eV, and their lifetimes, which would smooth peaks and dips, are left out.", "A reflectance is a flat surface's at normal incidence, and the colour is that of its mirror reflection in daylight. They and ε are means over polarisations. The film is free-standing and has that mean ε, and the sunlight is AM1.5G. The sphere is far smaller than the wavelength, and a value for a range is a mean over photon energy.", "r²SCAN puts the filled d bands of Cu too high, so any transitions from them begin too low, in a true metal by some tenths of an eV.", "The lowest plasmon is taken as the first energy at which ε₁ rises through zero with an ε₂ under 2, or under 5 if that zero is sharp. The strongest peak of energy loss can lie far higher. Over 8 eV ε₁ often grazes zero, so the plasmon can be many eV wide, and another zero could have counted. Its energy hasn't been tested against measurement."], "values": {"unscreened_plasma_energy_of_free_electrons_eV": 3.71, "least_unscreened_plasma_energy_over_polarisations_eV": 2.7, "polarisation_of_plasmon_and_onset": "along b", "lowest_plasmon_eV": 12.37, "interband_onset_eV": null, "reflectance_percent": {"450 nm": 43, "550 nm": 53, "633 nm": 62, "650 nm": 63}, "permittivity_at_633_nm": {"ε1": -8.8, "ε2": 11}, "interband_ε2": {"0.5 eV": 65, "0.75 eV": 57, "1 eV": 38, "1.25 eV": 29, "1.5 eV": 23, "2 eV": 10, "3 eV": 7.5, "5 eV": 5.9}, "plasmonic_quality_−ε1/ε2_at_633_nm": 0.8, "colour_CIELAB": {"L*": 78, "a*": 3, "b*": 11, "C*": 12}, "sunlight_absorbed_by_an_opaque_piece_percent": 38, "daylight_through_a_10_nm_film_percent": 41, "width_of_hyperbolic_range_eV": 0.0, "absorption_of_a_small_sphere_in_water_um2_per_um3": {"400 to 700 nm": 27, "700 to 1350 nm": 5.6}, "mean_interband_ε2_from_800_to_2500_nm": 41}, "structure": {"cell": {"a": 3.774, "b": 4.459, "c": 10.334}, "sites": [["Y", "1a", 0, 0, 0], ["Y", "1b", 0, 0.5, 0.2786], ["Y", "1c", 0.5, 0, 0.5029], ["Y", "1d", 0.5, 0.5, 0.7785], ["Pt", "1a", 0, 0, 0.7179], ["Cu", "1b", 0, 0.5, 0.5628], ["Cu", "1c", 0.5, 0, 0.2094], ["Cu", "1d", 0.5, 0.5, 0.0703]], "relaxed_in": "r²SCAN", "starting_structure": "a calculated one from the Alexandria database"}, "ground_state": {"method": "r²SCAN", "program": "dft", "energy_above_hull_meV_per_atom": 8, "magnetic_order": "none"}, "notes_on_the_results": {"notes": ["The free electrons' plasma energy is 3.71 eV (4.1 along a, 4.2 along b and 2.7 along c). The plasmon is given for light polarised along b, where the crystal conducts best. That polarisation's ε₁ first rises through zero at 2.35 eV, but with an ε₂ of 7.0 that is too damped to count as a plasmon. The lowest zero that is sharp, or has little loss, is the plasmon at 12.37 eV.", "For light polarised along b, the ε₂ of the transitions between bands is already over 1 at 0.3 eV, the lowest energy that is looked at, so no onset is given. A clear window, in which it stays under 1 just above the plasmon, is looked for only where the plasmon lies under 5 eV.", "At 633 nm, by axis, ε is −10 + 11i along a, −2.4 + 7.7i along b and −14 + 14i along c. Depending on the polarisation, it reflects 67% along a, 46% along b and 72% along c, a contrast of 26 points.", "The absorption of a small sphere of it in water has no strong, clear peak between 0.5 and 5 eV, but rises to 83 μm² per μm³ by 5 eV. The sphere's plasmon needs ε₁ near −3.5 and a small ε₂.", "From 2.36 eV to 4.13 eV, ε₁ is negative for one polarisation and positive for another, and that is the widest of several such stretches. But to count as hyperbolic it has to be larger in size than ε₂ in both, and no such range is 0.05 eV wide. Within that stretch it comes nearest at 2.71 eV, where ε is −2.9 + 7.5i along a, 3.2 + 7.2i along b and −3.7 + 8.2i along c."]}, "run_times": {"this_property": ["r²SCAN single point with independent-particle optics (8 atoms, 336 k-points, 168-point k-mesh for the optics, 137 bands, k·p interpolation between the k-points): 1.7 min on 4 vCPUs (AMD EPYC)."]}}